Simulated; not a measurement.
{"formula": "NbFeRuGa", "space_group": "F-43m", "property": "Mössbauer parameters", "of": {"nucleus": "99Ru"}, "method": {"name": "r²SCAN", "program": "dft", "known_error": "In our tests its isomer shifts missed 11 measured ones by 0.06 mm/s on average, of a range of 1.9."}, "notes": ["The parameters are for atoms at rest. Velocities are for the γ ray of 89.4 keV. The coupling is eQVzz, for the excited level's tabulated quadrupole moment Q of +231 mb (Stone, IAEA, INDC(NDS)-0833, 2021).", "The hyperfine field rests on the calculated magnetic order, leaves out its orbital and dipolar parts, which can be as large, and isn't given as a value. In our tests on two oxides, with parallel spins, it was 0.9 and 2.9 times the measured one.", "The isomer shift is against Ru metal, from the density at the nucleus by a straight line that is fitted to the measured shifts of 11 sites. Four of those are complex ions, which we calculated in salts of our own choice. We haven't compared this nucleus's calculated couplings with measured ones.", "The gradients are those of the magnetic state, whose order, uneven filling of the orbitals or slight distortion can give a site a gradient or an asymmetry that the structure's symmetry forbids.", "The remaining notes are on the crystal's structure and ground state.", "r²SCAN puts the magnetic metals Cr, Fe and Co too low in energy beside many of their compounds, so one that has been made can seem unstable, most of all where that element is among its competing phases.", "r²SCAN can choose the wrong magnetic order, or give one to a crystal that really has none."], "caution": "The crystal's structure or ground state is in some doubt; see the notes after the results.", "structure": {"cell": {"a": 6.042}, "sites": [["Nb", "4a", 0, 0, 0], ["Fe", "4c", 0.25, 0.25, 0.25], ["Ru", "4d", 0.75, 0.75, 0.75], ["Ga", "4b", 0.5, 0.5, 0.5]], "relaxed_in": "r²SCAN", "starting_structure": "a calculated one from the Open Quantum Materials Database"}, "values": {"sites": {"Ru": {"isomer_shift_mm_per_s": -0.24, "quadrupole_coupling_mm_per_s": -0.01, "Vzz_1e21_V_per_m2": -0.085, "asymmetry": 0, "Vzz_axis": "along ⟨111⟩ (along its bonds to Ga and Nb)", "contact_hyperfine_field_T": null}}}, "ground_state": {"method": "r²SCAN", "program": "dft", "energy_above_hull_meV_per_atom": 98, "magnetic_order": "antiferromagnetic"}, "notes_on_the_results": {"notes": ["At Ru the calculation gives a contact hyperfine field of size 1.1 T.", "By Löwdin's projections, Ru's d orbitals hold 7.44 electrons, and dxy + dx²−y² − (dxz + dyz)/2 − dz² is 0.00, with z along the axis of Vzz. These counts move charge from anions to cations, so they compare only between sites with like neighbours, and to about 0.03 electron. A positive imbalance makes Vzz more positive, but uneven p orbitals, which aren't counted, often outweigh it.", "The structure's symmetry would allow no gradient at Ru, but the magnetic order, or a distortion too slight to be shown, breaks that symmetry.", "The remaining notes are on the crystal's structure and ground state.", "Calculated moments can open a gap as narrow as this crystal's in one that is really a metal, as r²SCAN's do in TaSe₂, though a real gap may also be wider."]}, "run_times": {"this_property": ["r²SCAN single point with electric field gradients, 2 runs (8 atoms, 432 k-points, spin-polarised): 38 to 40 s each on 4 vCPUs (AMD EPYC).", "r²SCAN single point, 2 runs (8 atoms, 432 k-points, spin-polarised): 43 to 46 s each on 4 vCPUs (AMD EPYC).", "Together these used 11 vCPU-minutes."]}}